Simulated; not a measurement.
{"formula": "GaAs", "space_group": "F-43m", "property": "the elastic constants, and the bulk, shear and Young's moduli", "method": {"name": "small strains, starting from the crystal as relaxed in LDA", "program": "our DFT code", "run_in": "LDA", "as_run": ["Our DFT code strained the relaxed crystal, in LDA."], "in_general": "The cell is strained slightly along each independent direction, its atoms are relaxed, and the elastic constants are read from the stresses, in the ground state's own method and magnetic order. The moduli are Hill's means for a dense polycrystal at 0 K. They say how a perfect crystal gives at first, and nothing of when it yields or breaks. Our DFT code, VASP or ABINIT gives the forces and stresses, and our own scripts fit the constants to them. Outside our DFT code they also relax the atoms, and they correct VASP's stress for its cutoff."}, "notes": ["Our DFT code strained the relaxed crystal, in LDA."], "structure": {"cell": {"a": 5.602}, "sites": [["Ga", "4a", 0, 0, 0], ["As", "4c", 0.25, 0.25, 0.25]], "relaxed_in": "LDA", "starting_structure": "a measured one from the Crystallography Open Database"}, "values": {"bulk_modulus_in_GPa": 74, "shear_modulus_in_GPa": 46, "Young's_modulus_in_GPa": 114}, "notes_on_the_results": {"notes": ["Elastic constants in GPa (atoms relaxed under strains of about 1%): C₁₁ = 117, C₁₂ = 53.1, C₄₄ = 58.6.", "A polycrystal, by Hill's mean: bulk modulus 74.3 GPa, shear modulus 45.8 GPa, Young's modulus 114 GPa, Poisson's ratio 0.24."]}, "run_times": {"this_calculation": ["Our DFT code, LDA relaxation in a fixed cell for the elastic constants, 2 runs (2 atoms, 21×21×21 k-mesh, 3 steps): 12 to 16 s each on 16 vCPUs (Intel Xeon)."]}}